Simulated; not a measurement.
{"formula": "NH4(H2O2)F", "space_group": "Pnma", "property": "band gap", "method": {"name": "HSE06, without phonons or spin–orbit coupling, but for the values that name the coupling", "program": "dft", "known_error": "In our tests on crystals of molecules or rare-gas atoms, HSE06's gap was 2 to 4.6 eV narrower than our G₀W₀'s and 3.8 narrower than one measured band gap, though 0.3 above one edge of absorption."}, "notes": ["HSE06's band edges were sought on its k-mesh, at points where the ground state's bands lie at or near their edges, and where its own levels pointed to a narrower gap. So a place that symmetry doesn't fix is usually taken from those bands, and is only rough.", "Coordinates of k are in the reciprocal axes of the conventional cell."], "structure": {"cell": {"a": 7.65, "b": 9.048, "c": 4.36}, "sites": [["N", "4c", 0.1947, 0.25, 0.225], ["H", "4c", 0.2677, 0.25, 0.0254], ["H", "4c", 0.2782, 0.25, 0.4128], ["H", "8d", 0.0185, 0.5957, 0.2721], ["H", "8d", 0.117, 0.157, 0.2331], ["O", "8d", 0.0298, 0.5019, 0.6596], ["F", "4c", 0.4076, 0.25, 0.7165]], "relaxed_in": "r²SCAN+rVV10", "starting_structure": "a measured one from the Crystallography Open Database"}, "values": {"band_gap_eV": 6.35, "gap_type": "indirect, but nearly direct", "valence_top_at": "Γ", "conduction_bottom_at": "near k = (0.04, 0.06, 0.47)", "least_direct_gap_eV": 6.37, "least_direct_gap_at": "near k = (0, 0.09, 0.47)", "band_gap_with_spin_orbit_eV": 6.35}, "ground_state": {"method": "r²SCAN+rVV10", "program": "dft", "energy_above_hull_meV_per_atom": 271, "band_gap_eV": 4.55, "magnetic_order": "none"}, "notes_on_the_results": {"notes": ["Spin–orbit coupling doesn't change the gap in r²SCAN on this structure, and so is taken not to change HSE06's.", "The remaining notes are on the crystal's structure and ground state.", "Its volume ends 8% smaller than in the measured structure from which it began. The calculation leaves out thermal and zero-point expansion."]}, "run_times": {"this_property": ["HSE06 single point with band energies (40 atoms, 30 k-points, bands at 8 k-points): 38 s on 16 vCPUs (Intel Xeon).", "r²SCAN single point (40 atoms, 36 k-points): 13 s on 4 vCPUs (Intel Xeon).", "r²SCAN single point (40 atoms, 120 k-points): 9 s on 16 vCPUs (Intel Xeon).", "r²SCAN single point with band energies, 4 runs (40 atoms, 36 k-points): from 7 s (bands at 20 k-points) to 16 s (bands at 27 k-points) on 16 vCPUs (Intel Xeon), summing to 43 s.", "r²SCAN+SOC single point with band energies (40 atoms, 36 k-points, with a search for the band edges over many further k-points): 15 s on 16 vCPUs (Intel Xeon).", "Together these used 29 vCPU-minutes.", "Of these, the runs added for a study of the band edges with spin–orbit coupling (methods run: r²SCAN, r²SCAN+SOC) used 19 vCPU-minutes.", "A calculation may also rest on runs that weren't added for it."]}}